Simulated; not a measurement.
{"series": "HfO2 with 2n Gd on cation sites and n anion vacancies, in a cell of 32 formula units, as a (111) film at +2% strain", "what_changes": "the number n", "about": "These values are gathered from the members' own records, and the series may have further members that aren't given here. A pair of members is compared in the methods that have both. The methods disagree on it if two put it in opposite orders, each by more than any stated margin, and it's otherwise too close to tell if one is within that margin. Signs are counted likewise. A percentage is null where the mean size is within the margin. Agreement between methods doesn't show that they're right.", "quantities": [{"quantity": "the monoclinic (P2₁/c) phase's energy over that of the polar phase in the film's named orientation, in meV per formula unit"}, {"quantity": "the tetragonal (P4₂/nmc) phase's energy over that of the polar phase in the film's named orientation, in meV per formula unit"}, {"quantity": "the best-oriented polar phase's energy over that of the polar phase in the film's named orientation, in meV per formula unit"}, {"quantity": "the polar phase's gap, in eV", "methods_and_checks": ["DFT, from structures that the learned potential PET-MAD proposed. Each semilocal functional has its own relaxations, and any other method is a single point on those of r²SCAN+rVV10. A film is a bulk cell, strained from its own composition's stress-free polar phase. The gap counts a defect's level. The nearest checks against measurements follow. The HSE06 gap, against a film of Hf0.5Zr0.5O2: 6% too high on 1 value (mark 10%). This met our marks."], "agreement": {"margin": 0.03, "all methods": {"on_each_pair's_order": {"agree": 3, "disagree": 0}}, "r²SCAN against r²SCAN+rVV10": {"on_each_pair's_order": {"agree": 3, "disagree": 0}, "mean_difference": 0.0967, "mean_absolute_difference_as_percent_of_the_mean_size": 2.2}, "PBEsol against r²SCAN+rVV10": {"on_each_pair's_order": {"agree": 3, "disagree": 0}, "mean_difference": -0.473, "mean_absolute_difference_as_percent_of_the_mean_size": 10.9}, "LDA against r²SCAN+rVV10": {"on_each_pair's_order": {"agree": 3, "disagree": 0}, "mean_difference": -0.507, "mean_absolute_difference_as_percent_of_the_mean_size": 11.7}, "HSE06 against r²SCAN+rVV10": {"on_each_pair's_order": {"agree": 3, "disagree": 0}, "mean_difference": 1.14, "mean_absolute_difference_as_percent_of_the_mean_size": 26.2}}}, {"quantity": "the barrier to uniform reversal by the tetragonal structure, in meV per formula unit"}, {"quantity": "the barrier to uniform reversal across the cation planes, in meV per formula unit"}, {"quantity": "the barrier on the lowest free path found, in meV per formula unit"}, {"quantity": "the polarisation that reverses by the tetragonal structure, in μC/cm²", "methods_and_checks": ["DFT, from structures that the learned potential PET-MAD proposed. Each semilocal functional has its own relaxations, and any other method is a single point on those of r²SCAN+rVV10. A film is a bulk cell, strained from its own composition's stress-free polar phase. The nearest checks against measurements follow, for r²SCAN+rVV10. The polarisation by the tetragonal route, against spontaneous ones inferred from Y-doped HfO2 films: 12% off on 3 values (mark 20%). This met our marks. That polarisation, against √3 times the remanent one of (111) HfO2 films with Ce, Y or Zr: 2.1 times as large on 5 values (mark 20%); the changes are 46% off; 2 of 2 go the right way. This missed our marks. A remanent value counts only the part of a film that is polar and switches."], "agreement": {"margin": 0.3, "all methods": {"on_each_pair's_order": {"agree": 1, "disagree": 0}}, "r²SCAN against r²SCAN+rVV10": {"on_each_pair's_order": {"agree": 1, "disagree": 0}, "mean_difference": -2.45, "mean_absolute_difference_as_percent_of_the_mean_size": 5.3}, "PBEsol against r²SCAN+rVV10": {"on_each_pair's_order": {"agree": 1, "disagree": 0}, "mean_difference": 0.45, "mean_absolute_difference_as_percent_of_the_mean_size": 1.0}, "LDA against r²SCAN+rVV10": {"on_each_pair's_order": {"agree": 1, "disagree": 0}, "mean_difference": 3.25, "mean_absolute_difference_as_percent_of_the_mean_size": 7.0}}}, {"quantity": "the polarisation that reverses across the cation planes, in μC/cm²", "methods_and_checks": ["DFT, from structures that the learned potential PET-MAD proposed. Each semilocal functional has its own relaxations, and any other method is a single point on those of r²SCAN+rVV10. A film is a bulk cell, strained from its own composition's stress-free polar phase. The nearest checks against measurements follow, for r²SCAN+rVV10. The polarisation by the tetragonal route, against spontaneous ones inferred from Y-doped HfO2 films: 12% off on 3 values (mark 20%). This met our marks. That polarisation, against √3 times the remanent one of (111) HfO2 films with Ce, Y or Zr: 2.1 times as large on 5 values (mark 20%); the changes are 46% off; 2 of 2 go the right way. This missed our marks. A remanent value counts only the part of a film that is polar and switches."], "agreement": {"margin": 0.3, "all methods": {"on_each_pair's_order": {"agree": 3, "disagree": 0}}, "r²SCAN against r²SCAN+rVV10": {"on_each_pair's_order": {"agree": 3, "disagree": 0}, "mean_difference": 2.17, "mean_absolute_difference_as_percent_of_the_mean_size": 3.0}, "PBEsol against r²SCAN+rVV10": {"on_each_pair's_order": {"agree": 3, "disagree": 0}, "mean_difference": -0.233, "mean_absolute_difference_as_percent_of_the_mean_size": 0.3}, "LDA against r²SCAN+rVV10": {"on_each_pair's_order": {"agree": 3, "disagree": 0}, "mean_difference": -0.367, "mean_absolute_difference_as_percent_of_the_mean_size": 1.2}}}]}